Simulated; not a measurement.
{"formula": "SrYCuSe3", "space_group": "Pnma", "property": "effective masses", "method": {"name": "r²SCAN without spin–orbit coupling or phonons, as the bare bands' conductivity masses, averaged over each edge's carriers at 300 K", "program": "The DFT code and BoltzTraP2 26.3.1", "known_error": "In our tests against HSE06 with spin–orbit coupling, r²SCAN's mean masses were 8% off for the electrons of 12 semiconductors and 13% off for the holes of nine, which were mostly too light."}, "notes": ["A carrier's mass is the harmonic mean over directions.", "The distance to the next band is the least at one k-point, among the states within 0.1 eV of the edge.", "The remaining notes are on the crystal's structure and ground state.", "r²SCAN puts Cu's and Ag's filled d levels too high, so such a compound's gap is typically 0.6 to 1.1 eV too narrow, and can close."], "values": {"electron_mass_mₑ": 0.62, "electron_masses_by_direction_mₑ": {"along b": 0.35, "along c": 0.96, "along a": 1.0}, "electron_density_of_states_mass_mₑ": 0.71, "effective_density_of_conduction_states_at_300_K_per_cm3": 1.5e+19, "conduction_bottom_at": "Γ", "distance_to_the_next_conduction_band_eV": 0.23, "hole_mass_mₑ": 0.89, "hole_masses_by_direction_mₑ": {"along b": 0.49, "along a": 1.1, "along c": 2.3}, "hole_density_of_states_mass_mₑ": 1.1, "effective_density_of_valence_states_at_300_K_per_cm3": 2.8e+19, "valence_top_at": "Γ", "distance_to_the_next_valence_band_eV": 0.0}, "structure": {"cell": {"a": 10.65, "b": 4.084, "c": 13.552}, "sites": [["Sr", "4c", 0.2287, 0.25, 0.0009], ["Y", "4c", 0.4839, 0.25, 0.2441], ["Cu", "4c", 0.2626, 0.25, 0.7225], ["Se", "4c", 0.0859, 0.25, 0.6084], ["Se", "4c", 0.2369, 0.25, 0.3283], ["Se", "4c", 0.4487, 0.25, 0.6158]], "relaxed_in": "r²SCAN", "starting_structure": "a calculated one from the Open Quantum Materials Database"}, "ground_state": {"method": "r²SCAN", "program": "dft", "energy_above_hull_meV_per_atom": 0, "magnetic_order": "none"}, "run_times": {"this_property": ["r²SCAN single point with band energies, 6 runs (24 atoms, 20 k-points): from 19 s (bands at 27 k-points) to 2.0 min (bands at 320 k-points) on 16 vCPUs, summing to 7.1 min.", "BoltzTraP2, band interpolation and Boltzmann transport (24 atoms, 8 bands, 374 irreducible k-points): 6 s on 4 vCPUs (AMD EPYC).", "Together these used 1.9 vCPU-hours."]}}